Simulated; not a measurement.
{"formula": "KNa3H4", "space_group": "I4/mmm", "property": "electric field gradients and quadrupole couplings", "method": {"name": "r²SCAN", "program": "dft", "known_error": "In our tests on 74 crystals, 83 quadrupole couplings of various elements lay typically 10% from the measured ones, and within 25% four times in five, though small ones can be far off."}, "notes": ["The gradients are for atoms at rest. Vzz is the tensor's principal value of largest size. A coupling is the size of eQVzz/h, for the isotope's tabulated quadrupole moment Q (Stone, IAEA, INDC(NDS)-0833, 2021). A site's number counts its element's sites in the structure's order.", "Our tests had no ²H.", "The remaining notes are on the crystal's structure and ground state.", "The gap in r²SCAN is typically 20 to 30% too narrow, by our tests."], "structure": {"cell": {"a": 5.105, "c": 9.947}, "sites": [["K", "2a", 0, 0, 0], ["Na", "2b", 0, 0, 0.5], ["Na", "4d", 0, 0.5, 0.25], ["H", "4c", 0, 0.5, 0], ["H", "4e", 0, 0, 0.2687]], "relaxed_in": "r²SCAN", "starting_structure": "a calculated one from the Alexandria database"}, "values": {"sites": {"K": {"Vzz_1e21_V_per_m2": 1.46, "asymmetry": 0.0, "isotope": "39K", "quadrupole_coupling_size_MHz": 2.13, "highest_NQR_line_MHz": 1.06}, "Na1": {"Vzz_1e21_V_per_m2": -0.99, "asymmetry": 0.0, "Vzz_axis": "along c (towards a neighbouring H)", "isotope": "23Na", "quadrupole_coupling_size_MHz": 2.49, "highest_NQR_line_MHz": 1.25}, "Na2": {"Vzz_1e21_V_per_m2": -0.31, "asymmetry": 0.0, "Vzz_axis": "along c (towards a neighbouring H)", "isotope": "23Na", "quadrupole_coupling_size_MHz": 0.769, "highest_NQR_line_MHz": 0.384}, "H1": {"Vzz_1e21_V_per_m2": 0.071, "asymmetry": 0.62, "isotope": "2H", "quadrupole_coupling_size_MHz": 0.0049, "highest_NQR_line_MHz": 0.0044}, "H2": {"Vzz_1e21_V_per_m2": 0.074, "asymmetry": 0.0, "isotope": "2H", "quadrupole_coupling_size_MHz": 0.0051, "highest_NQR_line_MHz": 0.0039}}}, "ground_state": {"method": "r²SCAN", "program": "dft", "energy_above_hull_meV_per_atom": 42, "magnetic_order": "none"}, "run_times": {"this_property": ["r²SCAN single point with electric field gradients (8 atoms, 288 k-points): 6 s on 4 vCPUs (Intel Xeon)."]}}